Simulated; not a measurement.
{"formula": "Rb4OCl", "space_group": "C2/c", "property": "relaxed structure and formation energy", "method": {"name": "r²SCAN+rVV10", "program": "dft"}, "notes": ["A learned potential took the relaxation's first steps, and DFT finished it. No distortion of lower symmetry was looked for, except any that an order of spins or orbitals brings, so the crystal may be unstable against one.", "The hull is built from a list of measured and predicted phases of these elements, in the same method. Most of those were relaxed by a learned potential and then loosely by DFT, which in a few left the potential's cell as it was.", "The states at the Fermi level are averaged over about 0.1 eV.", "A label such as Rb1 counts that element's sites, in the structure's order.", "The formation energy is relative to bcc Rb, O₂ molecules and Cl₂ molecules.", "Our list of phases has no other structure of this formula, so none was compared."], "values": {"formation_energy_eV_per_atom": -1.275, "energy_above_hull_meV_per_atom": 58, "cohesive_energy_eV_per_atom": 2.52, "band_gap_eV": 0.0, "states_at_fermi_level_per_eV_per_atom": 0.25, "unenhanced_sommerfeld_coefficient_mJ_per_K2_per_mol_of_atoms": 0.59, "density_g_per_cm3": 2.53, "volume_Å3_per_atom": 43.06, "magnetic_order": "none", "dimensions_of_bonding": 3, "is_polar": false, "nearest_neighbours_Å": {"Rb–O": 2.71, "Rb–Cl": 3.22}, "neighbours": {"Rb1": "2 O at 2.80 and 2.82 Å (103° apart) and 1 Cl at 3.34 Å [RbO₂Cl, flat, with angles of 96, 103 and 160°]", "Rb2": "1 O at 2.71 Å and 2 Cl at 3.22 and 3.26 Å [RbOCl₂, with angles of 95, 99 and 101°]", "O": "6 Rb (2 at 2.71, 2 at 2.80 and 2 at 2.82 Å) [ORb₆ octahedron, angles 77 to 101°]", "Cl": "6 Rb (2 at 3.22, 2 at 3.26 and 2 at 3.34 Å) [ClRb₆ octahedron, angles 72 to 104°]"}, "shortest_distances_of_other_pairs_Å": {"Rb–Rb": 3.48}, "lowest_mixture_of_other_formulas": [{"formula": "Rb3OCl", "space_group": "Pnma", "share_of_atoms": 0.389, "formation_energy_eV_per_atom": -1.596, "structure_is_from": "the Materials Project"}, {"formula": "Rb9O2", "space_group": "P2_1/m", "share_of_atoms": 0.367, "formation_energy_eV_per_atom": -0.624, "structure_is_from": "the Materials Project"}, {"formula": "Rb6OCl4", "space_group": "R-3c", "share_of_atoms": 0.244, "formation_energy_eV_per_atom": -1.976, "structure_is_from": "the Materials Project"}], "energy_above_that_mixture_meV_per_atom": 58}, "structure": {"cell": {"a": 9.04, "b": 17.229, "c": 7.884, "beta": 122.69}, "sites": [["Rb", "8f", 0.1884, 0.0517, 0.1712], ["Rb", "8f", 0.2207, 0.1691, 0.7708], ["O", "4e", 0, 0.9424, 0.25], ["Cl", "4e", 0, 0.6777, 0.25]], "relaxed_in": "r²SCAN+rVV10", "before_relaxation": {"source": "a calculated one from the Alexandria database", "space_group": "C2/c", "cell": {"a": 9.072, "b": 17.847, "c": 7.94, "beta": 121.53}, "sites": [["Rb", "8f", 0.1897, 0.0505, 0.1694], ["Rb", "8f", 0.2231, 0.1691, 0.772], ["O", "4e", 0, 0.9404, 0.25], ["Cl", "4e", 0, 0.6796, 0.25]]}}, "notes_on_the_results": {"notes": ["No moments survive from a start with parallel spins.", "It has no gap, as the valence and conduction bands overlap, by at least 0.62 eV."], "on_the_method": {"known_error": "On compounds with a large volume per atom in our tests, it missed measured formation enthalpies by 0.06 eV per atom and volumes by 1.7% on average. Its competing phases and elements may have used any of our builds. Put on one zero, their energies agreed within 0.13 meV per atom in nine of ten, but about one magnetic run in fifty ended in another state."}}, "run_times": {"relaxation_and_ground_state": ["The learned potential PET-MAD, first guess at the structure, which DFT may not use (12 atoms): 14 s on 4 vCPUs (Intel Xeon).", "r²SCAN+rVV10 single point (12 atoms, 20 k-points, spin-polarised): 47 s on 4 vCPUs (Intel Xeon).", "r²SCAN+rVV10 single point, 2 runs (12 atoms, 60 k-points, light settings): 7 s (spin-polarised) and 7 s on 16 vCPUs (Intel Xeon).", "r²SCAN+rVV10 relaxation, 2 runs (12 atoms): 16 s (162 k-points, 2 steps) and 38 s (90 k-points, 7 steps) on 16 vCPUs (Intel Xeon).", "r²SCAN+rVV10 single point with band energies, 2 runs (12 atoms, 96 k-points): 11 s (bands at 10 k-points) and 19 s (bands at 124 k-points) on 16 vCPUs (Intel Xeon).", "Together these used 30 vCPU-minutes."]}}